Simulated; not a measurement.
{"formula": "TlFeBr4", "space_group": "Pnna", "property": "Bader charges", "method": {"name": "r²SCAN+U+rVV10 (U = 2.5 eV on Fe), with Bader's analysis of the density", "program": "our DFT code", "known_error": "In our tests on over 100 crystals, our DFT code's and VASP's mean charges of an element differed by 0.01 e in the median, and by about 0.3 e at most, in perchlorates, where our DFT code's match a calculation with all the electrons."}, "notes": ["A Bader charge is not an oxidation state: in a salt it's usually smaller, and in an alloy it also counts how the atoms share the space.", "Our own script averages the atoms' charges, and gives any maximum of the density on a bond between two like atoms of a non-metal or metalloid to those atoms.", "The values leave out spin–orbit coupling.", "The remaining notes are on the crystal's structure and ground state.", "In our tests on five chlorides and bromides, the gap in r²SCAN with a U was up to 1.5 eV too narrow.", "r²SCAN+U+rVV10 can choose the wrong magnetic order, or give one to a crystal that really has none."], "structure": {"cell": {"a": 7.732, "b": 10.047, "c": 10.108}, "sites": [["Tl", "4d", 0.1695, 0.25, 0.25], ["Fe", "4c", 0.25, 0, 0.6819], ["Br", "8e", 0.0097, 0.0485, 0.8176], ["Br", "8e", 0.1644, 0.6819, 0.9497]], "relaxed_in": "r²SCAN+U+rVV10 (U = 2.5 eV on Fe)", "starting_structure": "a measured one from the Crystallography Open Database"}, "values": {"mean_charges_e": {"Tl": 0.73, "Fe": 1.42, "Br": -0.54}, "mean_basin_volumes_Å3": {"Tl": 30.8, "Fe": 12.2, "Br": 38.1}}, "ground_state": {"method": "r²SCAN+U+rVV10", "program": "our DFT code", "energy_above_hull_meV_per_atom": 6, "magnetic_order": "antiferromagnetic"}, "run_times": {"this_property": ["Our DFT code, r²SCAN+U+rVV10 single point with Bader charges (24 atoms, 54 k-points, spin-polarised): 83 s on 16 vCPUs (AMD EPYC)."]}}